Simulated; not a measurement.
{"formula": "CuMoO4", "space_group": "P-1", "property": "surface energy and band edges", "of": {"face": "(0 0 1)", "termination": "O, with O at 0.18 Å and Mo at 0.49 Å beneath it as cut"}, "method": {"name": "r²SCAN on a slab, with HSE06 for the band edges that are marked so", "program": "dft", "known_error": "Magnets with a gap are untested, and on ten faces of other crystals ionisation energies were on average 0.8 eV too low in r²SCAN and 0.4 eV off in HSE06, and up to 1.7 and 1.1 too low."}, "notes": ["The slab was started in the crystal's magnetic order, and no other was tried at the face.", "The moments are sizes, for each element's outermost atoms, however deep those lie. Each is within a sphere whose radius is about 0.4 of its atom's shortest bond, so a change in that bond at the face changes the value by that alone.", "The cut breaks 17.4 Mo–O (1.99 to 2.32 Å) bonds per nm², for the two new faces together.", "The slab's atoms weren't shaken in DFT, so any distortion that orders the orbitals at the face may have been missed. In our tests with a U on six faces whose ions have a choice of orbitals, shaking lowered two surface energies, by 12 and 23%.", "The slab is bare and stoichiometric. A learned potential (PET-OMat) chose its cut and starting positions, from which r²SCAN relaxed it, with its middle held. A reconstruction may have been missed.", "The remaining notes are on the crystal's structure and ground state.", "A non-collinear magnetic order, of which none was calculated, may be lower.", "r²SCAN can choose the wrong magnetic order, or give one to a crystal that really has none."], "caution": "Some of these results are doubtful; see the notes after them.", "values": {"surface_energy_J_per_m2": 0.37, "ionisation_energy_eV": 8.36, "electron_affinity_eV": 7.12, "ionisation_energy_hse06_eV": 9.68, "electron_affinity_hse06_eV": 6.31, "gap_at_face_eV": 1.24, "tensile_surface_stress_averaged_over_directions_N_per_m": -1.0, "outer_atoms_move_out_from_slab_middle_A": {"O": 0.79}, "moment_within_spheres_of_topmost_atoms_μB": {"Cu": 0.65}, "their_moment_within_spheres_in_the_crystal_μB": {"Cu": 0.65}}, "structure": {"cell": {"a": 4.743, "b": 4.86, "c": 5.881, "alpha": 88.53, "beta": 80.57, "gamma": 86.95}, "sites": [["Cu", "2i", 0.011, 0.2476, 0.3465], ["Mo", "2i", 0.464, 0.2565, 0.8247], ["O", "2i", 0.2337, 0.9027, 0.3795], ["O", "2i", 0.2482, 0.4317, 0.6466], ["O", "2i", 0.2807, 0.9543, 0.9085], ["O", "2i", 0.2885, 0.4261, 0.1225]], "relaxed_in": "r²SCAN", "starting_structure": "a measured one from the Crystallography Open Database", "slab": {"atoms": 72, "thickness_A": 17.4, "surface_cell": {"a": 6.61, "b": 6.97, "gamma": 91.4}}}, "ground_state": {"method": "r²SCAN", "program": "dft", "energy_above_hull_meV_per_atom": 0, "magnetic_order": "antiferromagnetic"}, "notes_on_the_results": {"notes": ["Relaxing moves O atoms by up to 1.4 Å, so the values are of a face that has rearranged, and may no longer end as it was cut.", "The remaining notes are on the crystal's structure and ground state.", "Without a U, the gap in r²SCAN of a compound with moments on an open d shell can be several times too narrow."]}, "run_times": {"this_property": ["The learned potential PET-OMat, first guess at the structure, which DFT may not use (24 atoms): 14 s on 4 vCPUs (Intel Xeon).", "The learned potential PET-OMat, screening and relaxations of candidate slabs, 4 runs: from 89 s (at most 96 atoms, 1 face) to 7.5 min (at most 96 atoms, 12 faces) on 16 vCPUs, summing to 16 min.", "r²SCAN relaxation in a fixed cell, 6 runs (spin-polarised, cell with vacuum): from 5.9 min (48 atoms, 9 k-points, 6 steps) to 27 min (120 atoms, 9 k-points, 4 steps) on 16 vCPUs, summing to 1.7 h.", "r²SCAN single point, 12 runs (spin-polarised): from 26 s (24 atoms, 60 k-points) to 36 min (144 atoms, 8 k-points, cell with vacuum) on 16 vCPUs, summing to 93 min.", "r²SCAN single point with band energies, 4 runs (spin-polarised): from 23 s (24 atoms, 36 k-points, bands at 1 k-point) to 68 min (120 atoms, 16 k-points, bands at 20 k-points, cell with vacuum) on 16 vCPUs (AMD EPYC), summing to 2.1 h.", "HSE06 single point with band energies (24 atoms, 36 k-points, bands at 2 k-points, spin-polarised): 7.0 min on 16 vCPUs (Intel Xeon).", "HSE06 single point (48 atoms, 4 k-points, spin-polarised, cell with vacuum): 19 min on 16 vCPUs (AMD EPYC).", "HSE06 single point, 2 runs (spin-polarised, cell with vacuum): 28 min (96 atoms, 2 k-points) and 96 min (72 atoms, 4 k-points) on 32 vCPUs.", "Together these used 165 vCPU-hours.", "These runs were for 3 cuts of its faces together."]}}